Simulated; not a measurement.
{"material": "TiAl(101) on HfO₂(111) (baddeleyite structure)", "family": "metal films on oxides and halides", "design": {"metal": "TiAl(101)", "substrate": "HfO2(111)"}, "interface": "TiAl(101) on HfO₂(111) (baddeleyite structure)", "metal_structure": "L1₀", "model": "A clean film on a clean face, at 0 K. It is strained to a common cell with at least six of its atoms to a layer, and never to a smaller one or a multiple of that, even where the two lattices match, so it usually meets the face at many different sites. The work of adhesion is the work to part them, or twice the metal's surface energy if that is less. The contact angle follows from it by the Young–Dupré equation.", "method": "r²SCAN+rVV10 with PAW at 450 eV, in the DFT code. The learned potential PET-MAD searched for the face's reconstruction and the film's placing, and DFT relaxed the lowest that it found, with the ceramic's lower half held and the film's outer layers rigid. There is no dipole correction. Each material's crystal and surface energy, and an insulator's band edges, were calculated once beforehand, and aren't among this design's timed runs.", "check_against_measurements": {"summary": "The work of adhesion was compared with published wetting, mostly read at second hand (Harding 1970, Ogino 1973, Li 1992, Gladkikh 2015, and others). Nearly all is of liquid drops, whose works were divided by 0.78, the median ratio of the liquids' measured tensions to the calculated surface energies. On 46 pairs, changes were 0.73 J/m² off, against 0.84 for predicting none, but changes of substrate alone were no better than predicting none, and Fe, Co and Ni on silica came out about 1 J/m² too low. So the least change is supported only for a change of metal. A single contact angle, fitted to all pairs, does better, at 0.60. Pairs that reacted in the laboratory were left out, though some are allowed here, such as Ti on MgO. The angle was not scored, and the height and the barrier are unchecked. Three pairs that were found later, on Y₂O₃ and BaTiO₃, were missed by 0.4 to 0.6 J/m², and leave those figures nearly as they are. Only 16 of the listed crystals were compared, so the rest are unchecked, as are films of Sb, Bi and compounds.", "properties": {"work of adhesion": {"bar": "missed, with an error in a change of 0.73 J/m² where at most 0.45 was allowed, and 73% of signs right where 80% were needed", "least_change_taken_as_resolved": "0.8 J/m²"}}, "failed": {"a work of adhesion's change between two substrates": "an error in a change of 0.68 J/m², against a bar of 0.45 and 0.60 for predicting no change"}}, "warnings": ["The film is perfectly ordered, and none of its elements is let gather at a face. Its contact angle is only formal."], "work_of_adhesion_J_per_m2": 1.63, "work_to_part_J_per_m2": 1.63, "work_to_part_before_sides_relax_J_per_m2": 2.44, "work_to_part_by_PET_MAD_J_per_m2": 1.18, "given_back_as_sides_relax_J_per_m2": {"film": 0.25, "ceramic": 0.56}, "contact_angle_degrees": 102, "metal_surface_energy_J_per_m2": 2.05, "ceramic_surface_energy_mean_of_both_faces_J_per_m2": 1.7, "first_layer_above_highest_ceramic_atom_angstrom": 1.41, "first_layer_to_nearest_ceramic_atom": {"Al–O": {"least_angstrom": 1.96, "mean_angstrom": 2.39, "film_atoms": 7, "film_atoms_near_the_least": 4, "near_means_within_angstrom": 0.35}, "Al–Hf": {"least_angstrom": 2.82, "mean_angstrom": 3.09, "film_atoms": 7, "film_atoms_near_the_least": 6, "near_means_within_angstrom": 0.35}, "Ti–O": {"least_angstrom": 1.98, "mean_angstrom": 2.21, "film_atoms": 7, "film_atoms_near_the_least": 6, "near_means_within_angstrom": 0.35}, "Ti–Hf": {"least_angstrom": 3.04, "mean_angstrom": 3.14, "film_atoms": 7, "film_atoms_near_the_least": 6, "near_means_within_angstrom": 0.35}}, "in_the_top_angstrom_of_a_cell_of_the_bare_face": "4 O and 1 Hf", "area_angstrom2": 97.4, "film_principal_strains": [0.0482, -0.041], "angle_as_laid_between_film_shortest_in_plane_bond_and_face_shortest_repeat_degrees": 20.8, "k_mesh": [4, 2, 1], "electron_barrier_with_HSE06_edges_eV": 1.29, "ceramic_HSE06_gap_on_its_mesh_eV": 5.71, "barrier_range_over_the_middle_atoms_eV": 0.88, "barrier_definition": "The bulk's HSE06 conduction edge, lined up on the electrostatic potential at the slab's middle atoms, less the slab's r²SCAN+rVV10 Fermi level. The range is the span of those atoms' line-ups. That span is between single sites of a thin, relaxed slab, and isn't the mean's error. In 173 test designs the innermost atoms alone moved the mean by at most about 0.25 eV.", "bulk_HSE06_and_r2SCAN_edges_seconds_on_16_CPUs": 60, "crystals": ["HfO₂ is indexed in P21/c, with a = 5.092 Å, b = 5.184 Å, c = 5.259 Å, β = 99.3°, as DFT relaxed it.", "TiAl is indexed in P4/mmm, with a = 2.806 Å, c = 4.057 Å, as DFT relaxed it. It started from the Materials Project's entry mp-1953, which PET-MAD relaxed first."], "structure_relaxed_by_PET_MAD": {"cell_angstrom": [[-3.101, 6.702, 0.0], [-11.432, -6.702, 0.0], [0.0, 0.0, 27.472]], "elements": ["O", "O", "O", "O", "O", "O", "O", "O", "Hf", "Hf", "Hf", "Hf", "Hf", "Hf", "Hf", "Hf", "O", "O", "O", "O", "O", "O", "O", "O", "O", "O", "O", "O", "O", "O", "O", "O", "Hf", "Hf", "Hf", "Hf", "Hf", "Hf", "Hf", "Hf", "O", "O", "O", "O", "O", "O", "O", "O", "O", "O", "O", "O", "O", "O", "O", "O", "Hf", "Hf", "Hf", "Hf", "Hf", "Hf", "Hf", "Hf", "O", "O", "O", "O", "O", "O", "O", "O", "Ti", "Ti", "Ti", "Ti", "Ti", "Ti", "Ti", "Al", "Al", "Al", "Al", "Al", "Al", "Al", "Ti", "Ti", "Ti", "Ti", "Ti", "Ti", "Ti", "Al", "Al", "Al", "Al", "Al", "Al", "Al", "Ti", "Ti", "Ti", "Ti", "Ti", "Ti", "Ti", "Al", "Al", "Al", "Al", "Al", "Al", "Al", "Ti", "Ti", "Ti", "Ti", "Ti", "Ti", "Ti", "Al", "Al", "Al", "Al", "Al", "Al", "Al"], "positions_angstrom": [[-3.96, 3.54, 5.5], [-8.126, -3.162, 5.5], [-8.328, 2.864, 5.762], [-12.493, -3.838, 5.762], [-3.152, -1.296, 5.832], [-10.419, -1.296, 5.832], [-6.62, -0.48, 6.024], [-13.886, -0.48, 6.024], [-4.305, 5.24, 6.432], [-8.47, -1.462, 6.432], [-4.905, -1.871, 6.506], [-12.171, -1.871, 6.506], [-2.942, 2.302, 6.684], [-10.209, 2.302, 6.684], [-6.9, 1.568, 6.77], [-11.066, -5.134, 6.77], [-1.537, 0.674, 7.08], [-8.804, 0.674, 7.08], [-4.849, 1.566, 7.152], [-9.015, -5.136, 7.152], [-2.656, 4.088, 7.614], [-6.821, -2.614, 7.614], [-6.973, 3.426, 7.744], [-11.138, -3.276, 7.744], [-4.659, -0.916, 8.302], [-11.925, -0.916, 8.302], [-4.828, 5.121, 8.471], [-8.993, -1.581, 8.471], [-6.836, 0.906, 8.705], [-11.001, -5.796, 8.705], [-2.926, 1.838, 8.887], [-10.193, 1.838, 8.887], [-4.829, 0.87, 9.251], [-12.096, 0.87, 9.251], [-1.436, 0.379, 9.336], [-8.703, 0.379, 9.336], [-6.686, 4.411, 9.484], [-10.852, -2.291, 9.484], [-3.276, 3.914, 9.58], [-7.429, -2.794, 9.598], [-5.176, 2.959, 9.966], [-9.309, -3.739, 9.981], [-5.453, -2.76, 10.21], [-12.716, -2.748, 10.155], [-3.278, -0.339, 10.358], [-10.538, -0.34, 10.378], [-3.518, 5.676, 10.558], [-7.655, -1.022, 10.565], [-1.001, 1.405, 11.062], [-8.246, 1.424, 11.108], [-5.344, 0.75, 11.383], [-12.689, 0.754, 11.316], [-3.234, 3.112, 11.606], [-7.417, -3.661, 11.708], [-6.569, 4.166, 11.841], [-10.743, -2.622, 11.823], [-8.483, 3.164, 12.181], [-12.699, -3.543, 12.109], [-5.109, 2.688, 12.179], [-9.29, -4.086, 12.199], [-0.037, -0.031, 12.29], [-7.241, 0.007, 12.288], [-3.881, -0.505, 12.402], [-11.145, -0.57, 12.394], [-5.791, -1.491, 12.697], [-13.021, -1.476, 12.661], [-1.885, -0.45, 12.997], [-9.121, -0.49, 12.931], [-6.841, 2.002, 13.266], [-11.42, -4.844, 13.311], [-3.966, 1.371, 13.641], [-11.808, 1.064, 13.607], [-11.117, 0.262, 15.293], [-13.558, 1.186, 15.058], [-16.016, 2.059, 15.045], [-18.054, -2.886, 14.987], [-18.527, 2.922, 15.049], [-20.552, -1.652, 14.785], [-23.296, -0.736, 14.832], [-13.953, 4.132, 15.144], [-16.473, 4.893, 14.73], [-15.952, -0.987, 14.806], [-21.08, 1.013, 15.042], [-18.485, 0.106, 15.2], [-20.414, -4.484, 15.175], [-11.422, 3.222, 15.184], [-15.559, 3.557, 17.333], [-14.967, -2.229, 17.342], [-17.463, -1.274, 17.301], [-22.576, 0.723, 17.327], [-20.023, -0.266, 17.351], [-10.556, 1.691, 17.424], [-13.059, 2.595, 17.378], [-13.303, 5.477, 17.385], [-12.765, -0.287, 17.357], [-15.252, 0.648, 17.301], [-20.288, 2.574, 17.305], [-17.748, 1.631, 17.346], [-19.719, -3.104, 17.326], [-22.218, -2.124, 17.322], [-14.937, 5.041, 19.664], [-14.355, -0.704, 19.664], [-16.875, 0.254, 19.664], [-18.812, -4.534, 19.664], [-19.394, 1.211, 19.664], [-21.331, -3.576, 19.664], [-12.418, 4.083, 19.664], [-12.709, 6.955, 19.664], [-12.127, 1.211, 19.664], [-14.646, 2.168, 19.664], [-16.584, -2.619, 19.664], [-17.166, 3.126, 19.664], [-19.103, -1.661, 19.664], [-21.622, -0.704, 19.664], [-11.209, -0.112, 21.972], [-13.728, 0.845, 21.972], [-16.248, 1.803, 21.972], [-18.185, -2.984, 21.972], [-18.767, 2.76, 21.972], [-20.704, -2.027, 21.972], [-23.223, -1.07, 21.972], [-14.02, 3.718, 21.972], [-16.539, 4.675, 21.972], [-15.957, -1.07, 21.972], [-20.995, 0.845, 21.972], [-18.476, -0.112, 21.972], [-20.413, -4.899, 21.972], [-11.5, 2.76, 21.972]]}, "structure_relaxed_by_DFT": {"cell_angstrom": [[-3.101, 6.702, 0.0], [-11.432, -6.702, 0.0], [0.0, 0.0, 27.472]], "elements": ["O", "O", "O", "O", "O", "O", "O", "O", "Hf", "Hf", "Hf", "Hf", "Hf", "Hf", "Hf", "Hf", "O", "O", "O", "O", "O", "O", "O", "O", "O", "O", "O", "O", "O", "O", "O", "O", "Hf", "Hf", "Hf", "Hf", "Hf", "Hf", "Hf", "Hf", "O", "O", "O", "O", "O", "O", "O", "O", "O", "O", "O", "O", "O", "O", "O", "O", "Hf", "Hf", "Hf", "Hf", "Hf", "Hf", "Hf", "Hf", "O", "O", "O", "O", "O", "O", "O", "O", "Ti", "Ti", "Ti", "Ti", "Ti", "Ti", "Ti", "Al", "Al", "Al", "Al", "Al", "Al", "Al", "Ti", "Ti", "Ti", "Ti", "Ti", "Ti", "Ti", "Al", "Al", "Al", "Al", "Al", "Al", "Al", "Ti", "Ti", "Ti", "Ti", "Ti", "Ti", "Ti", "Al", "Al", "Al", "Al", "Al", "Al", "Al", "Ti", "Ti", "Ti", "Ti", "Ti", "Ti", "Ti", "Al", "Al", "Al", "Al", "Al", "Al", "Al"], "positions_angstrom": [[-3.96, 3.54, 5.5], [-8.126, -3.162, 5.5], [-8.328, 2.864, 5.762], [-12.493, -3.838, 5.762], [-3.152, -1.296, 5.832], [-10.419, -1.296, 5.832], [-6.62, -0.48, 6.024], [-13.886, -0.48, 6.024], [-4.305, 5.24, 6.432], [-8.47, -1.462, 6.432], [-4.905, -1.871, 6.506], [-12.171, -1.871, 6.506], [-2.942, 2.302, 6.684], [-10.209, 2.302, 6.684], [-6.9, 1.568, 6.77], [-11.066, -5.134, 6.77], [-1.537, 0.674, 7.08], [-8.804, 0.674, 7.08], [-4.849, 1.566, 7.152], [-9.015, -5.136, 7.152], [-2.656, 4.088, 7.614], [-6.821, -2.614, 7.614], [-6.973, 3.426, 7.744], [-11.138, -3.276, 7.744], [-4.659, -0.916, 8.302], [-11.925, -0.916, 8.302], [-4.828, 5.121, 8.471], [-8.993, -1.581, 8.471], [-6.836, 0.906, 8.705], [-11.001, -5.796, 8.705], [-2.926, 1.838, 8.887], [-10.193, 1.838, 8.887], [-4.829, 0.87, 9.251], [-12.096, 0.87, 9.251], [-1.436, 0.379, 9.336], [-8.703, 0.379, 9.336], [-6.686, 4.411, 9.484], [-10.852, -2.291, 9.484], [-3.274, 3.913, 9.599], [-7.423, -2.805, 9.616], [-5.179, 2.951, 9.942], [-9.323, -3.743, 9.957], [-5.456, -2.747, 10.181], [-12.72, -2.719, 10.139], [-3.273, -0.342, 10.336], [-10.548, -0.339, 10.351], [-3.552, 5.663, 10.57], [-7.717, -1.051, 10.566], [-0.994, 1.419, 11.033], [-8.249, 1.429, 11.044], [-5.352, 0.718, 11.344], [-12.697, 0.742, 11.273], [-3.232, 3.06, 11.572], [-7.416, -3.716, 11.662], [-6.574, 4.138, 11.788], [-10.736, -2.614, 11.785], [-8.478, 3.14, 12.171], [-12.702, -3.542, 12.116], [-5.108, 2.663, 12.199], [-9.294, -4.093, 12.196], [-0.041, -0.012, 12.287], [-7.261, -0.011, 12.271], [-3.904, -0.539, 12.397], [-11.153, -0.572, 12.358], [-5.838, -1.522, 12.629], [-13.034, -1.485, 12.649], [-1.9, -0.397, 12.991], [-9.184, -0.312, 12.945], [-6.892, 1.922, 13.182], [-11.366, -4.812, 13.261], [-4.037, 1.323, 13.58], [-11.841, 1.008, 13.532], [-11.107, 0.358, 15.249], [-13.577, 1.133, 15.042], [-15.971, 2.112, 15.022], [-18.068, -2.721, 15.03], [-18.532, 2.902, 15.025], [-20.613, -1.619, 14.708], [-23.285, -0.718, 14.85], [-13.946, 4.208, 15.137], [-16.482, 4.869, 14.659], [-15.901, -0.934, 14.796], [-21.065, 1.106, 14.961], [-18.491, 0.106, 15.141], [-20.432, -4.375, 15.178], [-11.442, 3.274, 15.094], [-15.549, 3.587, 17.326], [-14.94, -2.191, 17.311], [-17.431, -1.212, 17.29], [-22.569, 0.802, 17.256], [-20.012, -0.185, 17.292], [-10.553, 1.751, 17.425], [-13.06, 2.643, 17.34], [-13.292, 5.549, 17.358], [-12.745, -0.261, 17.321], [-15.228, 0.683, 17.282], [-20.267, 2.639, 17.267], [-17.729, 1.656, 17.307], [-19.687, -3.03, 17.323], [-22.216, -2.073, 17.273], [-14.906, 5.104, 19.623], [-14.324, -0.641, 19.623], [-16.843, 0.317, 19.623], [-18.781, -4.47, 19.623], [-19.363, 1.274, 19.623], [-21.3, -3.513, 19.623], [-12.387, 4.146, 19.623], [-12.678, 7.018, 19.623], [-12.096, 1.274, 19.623], [-14.615, 2.231, 19.623], [-16.552, -2.556, 19.623], [-17.134, 3.189, 19.623], [-19.072, -1.598, 19.623], [-21.591, -0.641, 19.623], [-11.178, -0.049, 21.93], [-13.697, 0.908, 21.93], [-16.216, 1.866, 21.93], [-18.154, -2.921, 21.93], [-18.736, 2.823, 21.93], [-20.673, -1.964, 21.93], [-23.192, -1.006, 21.93], [-13.988, 3.781, 21.93], [-16.508, 4.738, 21.93], [-15.926, -1.006, 21.93], [-20.964, 0.908, 21.93], [-18.445, -0.049, 21.93], [-20.382, -4.836, 21.93], [-11.469, 2.823, 21.93]]}, "notes_on_the_results": {"warnings": ["The ceramic's top, from which the height is taken, is at its highest O, and 0.25 Å above the bare face's. Of the atoms in its outer 1 Å, 4 of 8 O have risen by 0.11 to 0.25 Å and 2 of 8 O have sunk by 0.16 to 0.18 Å. The rest have kept their heights within 0.1 Å."]}, "run_times": ["search of a film's placings with PET-MAD (128 atoms): 163 s on 16 vCPUs (AMD EPYC).", "r²SCAN+rVV10 relaxation of a slab, 5 runs (56 to 128 atoms): 37 to 777 s each on 16 vCPUs (AMD EPYC, Intel Xeon).", "r²SCAN+rVV10 levels of a slab (128 atoms): 227 s on 16 vCPUs (Intel Xeon)."]}